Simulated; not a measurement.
{"material": "amorphous Y₂O₃ on Ga₂AsP", "family": "amorphous insulators on silicon, germanium and other cubic channels", "design": {"channel": "Ga2AsP", "host": "Y", "guest": null, "share": 0.4, "nitrogen": 0}, "what": "one periodic stack of amorphous Y₂O₃ and Ga₂AsP(001), with two interfaces", "formula": "Ga48Y48As20O84P20", "method": "A stack is periodic, with two abrupt interfaces on Ga₂AsP(001), and has no native oxide, interlayer, hydrogen or fixed charge. Both of the channel's faces end in Ga. The insulator has just enough extra anions to take the electrons of the faces' cut bonds. The channel is an unstrained, ordered cell of eight atoms, and not a random alloy. The insulator was melted and quenched between the faces by the learned potential PET-MAD, with every mass set to 25 u, under restraints that keep the channel whole, its back bonds free of anions, the anions apart and the film unpolarised. Then r²SCAN relaxed it for up to about eight steps at one k-point, with the channel's inner planes held, and lined up the two sides by the potentials at their atoms. The insulator's edges are medians over 6 cells of the glass alone, which PET-MAD quenched and r²SCAN relaxed. They are from PBE0 with 1/ε∞ of exact exchange, in one snapshot of PET-MAD's zero-point and 300 K vibrations. The channel's edges are HSE06's at r²SCAN's lattice, with the valence edge raised as spin–orbit coupling raises r²SCAN's. The code is our DFT code, but for the channel's lattice and spin–orbit shift and the glass's ε∞, which are VASP's.", "check_against_measurements": {"summary": "This method failed its check, against internal photoemission from one group on 12 channels and photoemission from seven groups on silicon. Between channels, a change in the insulator's conduction edge over the channel's valence edge was 0.68 eV off (root mean square), where 0.5 was allowed and predicting no change gives 0.70. A change of insulator was 0.69 eV off for electrons, against 0.64, and 0.87 for holes, against 0.92. Without silica, both were about twice as far off as predicting no change. Against internal photoemission, the conduction edges of insulators other than silica lay 0.5 eV too low on silicon, on average, and 0.5 eV too high on germanium. Barriers for holes were 0.7 eV too high on average, and Al₂O₃'s and HfO₂'s on silicon 0.9 to 2.3 eV too high. Nine of the alloy channels weren't compared, SiGe among them. The channel's gap, which the barrier for electrons subtracts, is unchecked, as are the density, the permittivity and the bonds.", "properties": {}}, "caveats": ["The potential feels no long-range field, and it sets where the ions near the interface end up, and so the interface's dipole. Melting eight pairs again in r²SCAN moved their mean barriers by up to 0.7 eV, and the standard errors leave that out.", "A stack has a gap if r²SCAN gives it over 0.3 eV at its one k-point. The others are averaged in, and the mean is unsound if they are the majority.", "By our own rule, a cell is partly crystallised if its cations' strongest Bragg peak is over half a perfect crystal's. Glassy ones have 0.15 to 0.4 of it, and some lie between.", "The hybrid's gaps of these glasses can miss those of real films by about 2 eV either way. Silica's is 9.9 eV against a measured 8.9 (Afanas'ev and Stesmans, 2000)."], "this_stack": {"electron_barrier_ev": 1.173, "hole_barrier_ev": 2.475, "r2scan_gap_at_one_k_point_ev": 2.075}, "mean_of_all_stacks": {"electron_barrier_ev": 1.359, "hole_barrier_ev": 2.289, "percent_with_a_gap": 100.0}, "partly_crystallised": false, "strongest_bragg_peak_of_the_cations": 0.489, "mean_atom_of_the_channel_faces": {"bonds_to_insulator_anions": 2.062, "bonds_to_insulator_cations": 0.0, "bonds_along_the_face": 0.0, "share_with_under_four_bonds": 0.0}, "largest_force_left_ev_angstrom": 0.022, "quench_ps": 13.8, "structure_from_learned_potential": {"lattice_angstrom": [[11.115, 0.0, 0.0], [0.0, 11.115, 0.0], [0.0, 0.0, 32.157]], "sites_fractional": [["Ga", 0.0372, 0.0246, 0.4366], ["Ga", 0.2279, 0.2437, 0.4208], ["Ga", 0.9846, 0.464, 0.4323], ["Ga", 0.2625, 0.7857, 0.4358], ["Ga", 0.4935, 0.9741, 0.4378], ["Ga", 0.7652, 0.2743, 0.4309], ["Ga", 0.5383, 0.5113, 0.4373], ["Ga", 0.7212, 0.7414, 0.4356], ["P", 0.1138, 0.3744, 0.3826], ["As", 0.3846, 0.121, 0.3909], ["P", 0.1292, 0.8818, 0.3894], ["As", 0.3728, 0.6206, 0.3957], ["P", 0.6299, 0.3806, 0.3883], ["As", 0.8735, 0.1159, 0.3937], ["P", 0.6181, 0.8707, 0.3901], ["As", 0.874, 0.6254, 0.3931], ["Ga", 0.9943, 0.2401, 0.3449], ["Ga", 0.2502, 0.0022, 0.3453], ["Ga", 0.0042, 0.7484, 0.3473], ["Ga", 0.2465, 0.5028, 0.3461], ["Ga", 0.5065, 0.2507, 0.346], ["Ga", 0.7442, 0.9969, 0.3476], ["Ga", 0.4989, 0.7449, 0.3473], ["Ga", 0.7496, 0.5065, 0.3454], ["P", 0.125, 0.125, 0.3024], ["As", 0.375, 0.375, 0.3024], ["P", 0.125, 0.625, 0.3024], ["As", 0.375, 0.875, 0.3024], ["P", 0.625, 0.125, 0.3024], ["As", 0.875, 0.375, 0.3024], ["P", 0.625, 0.625, 0.3024], ["As", 0.875, 0.875, 0.3024], ["Ga", 0.0044, 0.0, 0.2592], ["Ga", 0.2456, 0.25, 0.2592], ["Ga", 0.0044, 0.5, 0.2592], ["Ga", 0.2456, 0.75, 0.2592], ["Ga", 0.5044, 0.0, 0.2592], ["Ga", 0.7456, 0.25, 0.2592], ["Ga", 0.5044, 0.5, 0.2592], ["Ga", 0.7456, 0.75, 0.2592], ["P", 0.125, 0.375, 0.216], ["As", 0.375, 0.125, 0.216], ["P", 0.125, 0.875, 0.216], ["As", 0.375, 0.625, 0.216], ["P", 0.625, 0.375, 0.216], ["As", 0.875, 0.125, 0.216], ["P", 0.625, 0.875, 0.216], ["As", 0.875, 0.625, 0.216], ["Ga", 0.0044, 0.25, 0.1728], ["Ga", 0.2456, 0.0, 0.1728], ["Ga", 0.0044, 0.75, 0.1728], ["Ga", 0.2456, 0.5, 0.1728], ["Ga", 0.5044, 0.25, 0.1728], ["Ga", 0.7456, 0.0, 0.1728], ["Ga", 0.5044, 0.75, 0.1728], ["Ga", 0.7456, 0.5, 0.1728], ["P", 0.125, 0.125, 0.1296], ["As", 0.375, 0.375, 0.1296], ["P", 0.125, 0.625, 0.1296], ["As", 0.375, 0.875, 0.1296], ["P", 0.625, 0.125, 0.1296], ["As", 0.875, 0.375, 0.1296], ["P", 0.625, 0.625, 0.1296], ["As", 0.875, 0.875, 0.1296], ["Ga", 0.0007, 0.005, 0.0856], ["Ga", 0.2505, 0.2462, 0.0864], ["Ga", 0.0039, 0.4998, 0.0847], ["Ga", 0.2417, 0.7557, 0.0823], ["Ga", 0.5072, 0.998, 0.0852], ["Ga", 0.7511, 0.2443, 0.0873], ["Ga", 0.4952, 0.5129, 0.0846], ["Ga", 0.7468, 0.7495, 0.0852], ["P", 0.1322, 0.3705, 0.0422], ["As", 0.3879, 0.1314, 0.042], ["P", 0.117, 0.8878, 0.0401], ["As", 0.3723, 0.641, 0.0338], ["P", 0.6414, 0.3897, 0.0486], ["As", 0.8858, 0.1395, 0.039], ["P", 0.6252, 0.8728, 0.0404], ["As", 0.8865, 0.6353, 0.0405], ["Ga", 0.0973, 0.2801, 0.9765], ["Ga", 0.2455, 0.0124, 0.9997], ["Ga", 0.9934, 0.7742, 0.992], ["Ga", 0.273, 0.4705, 0.9986], ["Ga", 0.5144, 0.2845, 0.0072], ["Ga", 0.7726, 0.9834, 0.0031], ["Ga", 0.5254, 0.7501, 0.9882], ["Ga", 0.7391, 0.5278, 0.0016], ["Y", 0.6486, 0.6009, 0.6659], ["Y", 0.1472, 0.6548, 0.5685], ["Y", 0.3717, 0.8951, 0.9083], ["O", 0.0211, 0.3891, 0.6608], ["O", 0.3601, 0.6156, 0.5419], ["O", 0.6413, 0.618, 0.4607], ["O", 0.5524, 0.0421, 0.4852], ["O", 0.5384, 0.4382, 0.5942], ["O", 0.6748, 0.6438, 0.7335], ["O", 0.5827, 0.2605, 0.953], ["O", 0.6845, 0.9772, 0.8643], ["O", 0.9889, 0.5979, 0.6043], ["O", 0.1866, 0.4392, 0.5378], ["Y", 0.3498, 0.2404, 0.9321], ["Y", 0.8325, 0.7682, 0.7255], ["Y", 0.1047, 0.7693, 0.7524], ["Y", 0.0178, 0.4583, 0.7941], ["O", 0.2109, 0.8438, 0.5702], ["O", 0.4859, 0.4526, 0.4886], ["O", 0.4306, 0.0889, 0.895], ["Y", 0.6913, 0.0613, 0.7153], ["O", 0.1789, 0.9388, 0.8853], ["Y", 0.334, 0.0845, 0.7274], ["O", 0.4276, 0.3828, 0.889], ["Y", 0.0632, 0.157, 0.8801], ["O", 0.924, 0.783, 0.7847], ["O", 0.2273, 0.4982, 0.7056], ["O", 0.7722, 0.4557, 0.539], ["Y", 0.5382, 0.7918, 0.7362], ["O", 0.1763, 0.7677, 0.8142], ["O", 0.7251, 0.4125, 0.6627], ["O", 0.4572, 0.9684, 0.5754], ["O", 0.3428, 0.2859, 0.629], ["O", 0.299, 0.326, 0.4642], ["Y", 0.3901, 0.2758, 0.8308], ["Y", 0.0011, 0.0866, 0.7488], ["Y", 0.3843, 0.4732, 0.7473], ["O", 0.8498, 0.2689, 0.5916], ["O", 0.6773, 0.2515, 0.4791], ["O", 0.8183, 0.4582, 0.8113], ["O", 0.855, 0.1396, 0.6856], ["Y", 0.1207, 0.9474, 0.6675], ["O", 0.0582, 0.7084, 0.9469], ["O", 0.19, 0.9584, 0.7504], ["O", 0.6584, 0.8233, 0.7928], ["O", 0.1927, 0.1438, 0.9644], ["Y", 0.3485, 0.4376, 0.5815], ["O", 0.5125, 0.9948, 0.7424], ["O", 0.2645, 0.4452, 0.81], ["O", 0.5465, 0.8123, 0.9348], ["O", 0.9799, 0.2548, 0.9369], ["Y", 0.4823, 0.247, 0.4885], ["Y", 0.3282, 0.102, 0.5959], ["O", 0.9763, 0.9481, 0.6175], ["O", 0.715, 0.6299, 0.5994], ["O", 0.855, 0.8596, 0.9758], ["O", 0.607, 0.1236, 0.6533], ["O", 0.1585, 0.7554, 0.6809], ["O", 0.2076, 0.727, 0.4865], ["O", 0.4063, 0.8667, 0.8348], ["O", 0.5858, 0.2007, 0.8273], ["O", 0.3367, 0.9089, 0.9714], ["Y", 0.2079, 0.3193, 0.6782], ["O", 0.3622, 0.6897, 0.7451], ["O", 0.2831, 0.6536, 0.8836], ["O", 0.3221, 0.009, 0.6585], ["O", 0.0052, 0.5872, 0.7404], ["O", 0.9773, 0.912, 0.7144], ["Y", 0.1835, 0.2527, 0.5171], ["Y", 0.8429, 0.9177, 0.8213], ["Y", 0.8388, 0.4629, 0.602], ["Y", 0.2727, 0.5306, 0.4851], ["O", 0.6111, 0.605, 0.9752], ["O", 0.8979, 0.3437, 0.4588], ["Y", 0.0518, 0.5815, 0.6716], ["O", 0.7608, 0.2788, 0.8887], ["Y", 0.8607, 0.7638, 0.6068], ["O", 0.5748, 0.7707, 0.5322], ["O", 0.8906, 0.8216, 0.8778], ["O", 0.1361, 0.1457, 0.7003], ["O", 0.6947, 0.5616, 0.8774], ["O", 0.8586, 0.6704, 0.6682], ["O", 0.1943, 0.4036, 0.949], ["O", 0.7182, 0.9171, 0.5973], ["O", 0.692, 0.8835, 0.6942], ["O", 0.3793, 0.8762, 0.4613], ["O", 0.4088, 0.3875, 0.9798], ["Y", 0.8247, 0.0867, 0.6147], ["O", 0.3529, 0.1055, 0.7992], ["Y", 0.0804, 0.7523, 0.8833], ["Y", 0.8684, 0.4559, 0.8853], ["O", 0.368, 0.2415, 0.5424], ["Y", 0.0478, 0.9576, 0.5513], ["Y", 0.2217, 0.9642, 0.8193], ["O", 0.1286, 0.153, 0.456], ["Y", 0.6093, 0.5749, 0.5394], ["O", 0.9738, 0.303, 0.847], ["Y", 0.5501, 0.9283, 0.634], ["Y", 0.8222, 0.2718, 0.5235], ["Y", 0.3829, 0.819, 0.5319], ["Y", 0.6194, 0.1401, 0.8957], ["O", 0.0223, 0.0482, 0.8199], ["O", 0.7918, 0.0807, 0.7761], ["O", 0.241, 0.5637, 0.621], ["O", 0.0675, 0.5534, 0.4692], ["Y", 0.5391, 0.9994, 0.8125], ["O", 0.155, 0.1188, 0.5643], ["O", 0.8436, 0.067, 0.5415], ["Y", 0.536, 0.3273, 0.6519], ["O", 0.4808, 0.4985, 0.6845], ["Y", 0.6831, 0.6075, 0.8084], ["Y", 0.5816, 0.4704, 0.9229], ["Y", 0.2168, 0.4707, 0.8819], ["Y", 0.7991, 0.2558, 0.8156], ["Y", 0.3529, 0.6784, 0.821], ["O", 0.5033, 0.5485, 0.8], ["O", 0.3722, 0.2817, 0.7223], ["Y", 0.8771, 0.3264, 0.6964], ["O", 0.5018, 0.7532, 0.6649], ["O", 0.2299, 0.2505, 0.8748], ["Y", 0.9843, 0.7424, 0.4811], ["O", 0.0386, 0.5455, 0.8613], ["O", 0.7959, 0.8222, 0.4776], ["O", 0.78, 0.4423, 0.953], ["O", 0.7326, 0.0513, 0.9488], ["O", 0.9435, 0.2929, 0.7593], ["Y", 0.7398, 0.8582, 0.9184], ["Y", 0.6861, 0.9323, 0.5251], ["Y", 0.3319, 0.6526, 0.6736], ["O", 0.0347, 0.9319, 0.4826], ["O", 0.9747, 0.7661, 0.5461], ["Y", 0.797, 0.2465, 0.9604]]}, "structure_after_r2scan": {"lattice_angstrom": [[11.115, 0.0, 0.0], [0.0, 11.115, 0.0], [0.0, 0.0, 32.157]], "sites_fractional": [["Ga", 0.0376, 0.0213, 0.4373], ["Ga", 0.2274, 0.2408, 0.4219], ["Ga", 0.9837, 0.4623, 0.4341], ["Ga", 0.2639, 0.7821, 0.4362], ["Ga", 0.4911, 0.9739, 0.4388], ["Ga", 0.7645, 0.2731, 0.4318], ["Ga", 0.5366, 0.5098, 0.4374], ["Ga", 0.7212, 0.7372, 0.4357], ["P", 0.1139, 0.3735, 0.3839], ["As", 0.3839, 0.1201, 0.3912], ["P", 0.1297, 0.8801, 0.3899], ["As", 0.3734, 0.6196, 0.3957], ["P", 0.6298, 0.3792, 0.3886], ["As", 0.8739, 0.1155, 0.3944], ["P", 0.6181, 0.8703, 0.3909], ["As", 0.874, 0.6227, 0.3933], ["Ga", 0.9946, 0.2399, 0.3454], ["Ga", 0.2494, 0.0013, 0.3454], ["Ga", 0.0039, 0.7479, 0.3476], ["Ga", 0.2457, 0.5018, 0.3464], ["Ga", 0.5063, 0.2501, 0.3462], ["Ga", 0.7439, 0.9968, 0.3478], ["Ga", 0.4996, 0.7453, 0.3474], ["Ga", 0.7485, 0.5051, 0.3455], ["P", 0.125, 0.125, 0.3024], ["As", 0.375, 0.375, 0.3024], ["P", 0.125, 0.625, 0.3024], ["As", 0.375, 0.875, 0.3024], ["P", 0.625, 0.125, 0.3024], ["As", 0.875, 0.375, 0.3024], ["P", 0.625, 0.625, 0.3024], ["As", 0.875, 0.875, 0.3024], ["Ga", 0.0044, 0.0, 0.2592], ["Ga", 0.2456, 0.25, 0.2592], ["Ga", 0.0044, 0.5, 0.2592], ["Ga", 0.2456, 0.75, 0.2592], ["Ga", 0.5044, 0.0, 0.2592], ["Ga", 0.7456, 0.25, 0.2592], ["Ga", 0.5044, 0.5, 0.2592], ["Ga", 0.7456, 0.75, 0.2592], ["P", 0.125, 0.375, 0.216], ["As", 0.375, 0.125, 0.216], ["P", 0.125, 0.875, 0.216], ["As", 0.375, 0.625, 0.216], ["P", 0.625, 0.375, 0.216], ["As", 0.875, 0.125, 0.216], ["P", 0.625, 0.875, 0.216], ["As", 0.875, 0.625, 0.216], ["Ga", 0.0044, 0.25, 0.1728], ["Ga", 0.2456, 0.0, 0.1728], ["Ga", 0.0044, 0.75, 0.1728], ["Ga", 0.2456, 0.5, 0.1728], ["Ga", 0.5044, 0.25, 0.1728], ["Ga", 0.7456, 0.0, 0.1728], ["Ga", 0.5044, 0.75, 0.1728], ["Ga", 0.7456, 0.5, 0.1728], ["P", 0.125, 0.125, 0.1296], ["As", 0.375, 0.375, 0.1296], ["P", 0.125, 0.625, 0.1296], ["As", 0.375, 0.875, 0.1296], ["P", 0.625, 0.125, 0.1296], ["As", 0.875, 0.375, 0.1296], ["P", 0.625, 0.625, 0.1296], ["As", 0.875, 0.875, 0.1296], ["Ga", 0.0004, 0.005, 0.0856], ["Ga", 0.2496, 0.2459, 0.0862], ["Ga", 0.0033, 0.4999, 0.0849], ["Ga", 0.2409, 0.7543, 0.0825], ["Ga", 0.5074, 0.9979, 0.0856], ["Ga", 0.751, 0.2439, 0.0871], ["Ga", 0.4958, 0.5115, 0.0847], ["Ga", 0.7464, 0.7489, 0.0851], ["P", 0.1282, 0.369, 0.0427], ["As", 0.3867, 0.1298, 0.0423], ["P", 0.1155, 0.8849, 0.0409], ["As", 0.3703, 0.6369, 0.0345], ["P", 0.6391, 0.3874, 0.049], ["As", 0.885, 0.1386, 0.0393], ["P", 0.6231, 0.8712, 0.0411], ["As", 0.8839, 0.6324, 0.0406], ["Ga", 0.0931, 0.2754, 0.9775], ["Ga", 0.2459, 0.008, 0.001], ["Ga", 0.99, 0.7724, 0.9928], ["Ga", 0.2693, 0.4673, 0.9989], ["Ga", 0.511, 0.2827, 0.0072], ["Ga", 0.77, 0.9823, 0.0042], ["Ga", 0.5196, 0.7489, 0.9893], ["Ga", 0.7347, 0.5248, 0.0018], ["Y", 0.6417, 0.5959, 0.6667], ["Y", 0.1413, 0.6474, 0.5677], ["Y", 0.3639, 0.8875, 0.91], ["O", 0.0212, 0.3837, 0.6622], ["O", 0.3592, 0.6098, 0.5429], ["O", 0.6389, 0.6162, 0.4615], ["O", 0.5483, 0.039, 0.4872], ["O", 0.5354, 0.4302, 0.5931], ["O", 0.6675, 0.6393, 0.7344], ["O", 0.5796, 0.2593, 0.9535], ["O", 0.6773, 0.9746, 0.8657], ["O", 0.9831, 0.5918, 0.6042], ["O", 0.1852, 0.4339, 0.5389], ["Y", 0.3422, 0.2372, 0.9321], ["Y", 0.8283, 0.7572, 0.726], ["Y", 0.0957, 0.7655, 0.7539], ["Y", 0.0018, 0.4576, 0.7942], ["O", 0.2053, 0.8356, 0.5702], ["O", 0.4835, 0.4503, 0.4886], ["O", 0.4234, 0.0806, 0.8992], ["Y", 0.6843, 0.0551, 0.7156], ["O", 0.1716, 0.9312, 0.887], ["Y", 0.3239, 0.0803, 0.7303], ["O", 0.4229, 0.3754, 0.8891], ["Y", 0.0532, 0.1564, 0.8794], ["O", 0.9112, 0.7707, 0.7872], ["O", 0.2219, 0.4975, 0.7067], ["O", 0.7666, 0.4511, 0.5393], ["Y", 0.5327, 0.7884, 0.7371], ["O", 0.1677, 0.7618, 0.8156], ["O", 0.721, 0.4075, 0.6633], ["O", 0.4473, 0.9612, 0.578], ["O", 0.3408, 0.2828, 0.6317], ["O", 0.2972, 0.3218, 0.4659], ["Y", 0.3812, 0.2753, 0.8294], ["Y", 0.99, 0.0834, 0.7508], ["Y", 0.3797, 0.4734, 0.7481], ["O", 0.8397, 0.2651, 0.5933], ["O", 0.6751, 0.2478, 0.4798], ["O", 0.8075, 0.4559, 0.8127], ["O", 0.849, 0.1305, 0.686], ["Y", 0.1113, 0.945, 0.67], ["O", 0.0534, 0.7046, 0.9479], ["O", 0.1827, 0.9534, 0.7523], ["O", 0.6474, 0.8188, 0.795], ["O", 0.1907, 0.1404, 0.9671], ["Y", 0.3431, 0.4337, 0.583], ["O", 0.5051, 0.9909, 0.7435], ["O", 0.2603, 0.4495, 0.812], ["O", 0.5415, 0.8076, 0.9357], ["O", 0.977, 0.2504, 0.9375], ["Y", 0.4799, 0.2449, 0.4895], ["Y", 0.3232, 0.0989, 0.5981], ["O", 0.9715, 0.9416, 0.6185], ["O", 0.7076, 0.6254, 0.6], ["O", 0.8528, 0.8594, 0.977], ["O", 0.6014, 0.1149, 0.653], ["O", 0.1509, 0.7528, 0.6828], ["O", 0.2095, 0.7227, 0.487], ["O", 0.3976, 0.8614, 0.8367], ["O", 0.5766, 0.1965, 0.8285], ["O", 0.3354, 0.8999, 0.974], ["Y", 0.205, 0.3156, 0.6812], ["O", 0.3574, 0.6863, 0.7458], ["O", 0.2751, 0.6478, 0.8851], ["O", 0.3048, 0.0114, 0.6609], ["O", 0.9951, 0.586, 0.7398], ["O", 0.969, 0.9071, 0.7179], ["Y", 0.182, 0.2474, 0.518], ["Y", 0.832, 0.9114, 0.8222], ["Y", 0.8309, 0.4599, 0.6019], ["Y", 0.2724, 0.5259, 0.4857], ["O", 0.6056, 0.6027, 0.9768], ["O", 0.8963, 0.3418, 0.4604], ["Y", 0.0474, 0.5773, 0.6714], ["O", 0.7578, 0.2716, 0.8888], ["Y", 0.8563, 0.7579, 0.6064], ["O", 0.5708, 0.7689, 0.5331], ["O", 0.882, 0.8195, 0.8791], ["O", 0.1253, 0.1459, 0.7043], ["O", 0.6849, 0.5576, 0.8786], ["O", 0.8525, 0.6639, 0.6678], ["O", 0.1901, 0.3992, 0.9497], ["O", 0.7159, 0.9112, 0.5971], ["O", 0.6867, 0.8769, 0.6958], ["O", 0.3773, 0.8754, 0.4622], ["O", 0.4053, 0.3858, 0.9803], ["Y", 0.8205, 0.0803, 0.6146], ["O", 0.346, 0.098, 0.8018], ["Y", 0.0712, 0.7478, 0.8839], ["Y", 0.8582, 0.4533, 0.8854], ["O", 0.3655, 0.2371, 0.5442], ["Y", 0.0456, 0.9515, 0.5523], ["Y", 0.2147, 0.9578, 0.8214], ["O", 0.1291, 0.149, 0.4571], ["Y", 0.6031, 0.5722, 0.5388], ["O", 0.9663, 0.3013, 0.8463], ["Y", 0.5501, 0.9191, 0.6333], ["Y", 0.8193, 0.2683, 0.5241], ["Y", 0.3785, 0.815, 0.5323], ["Y", 0.6101, 0.137, 0.8964], ["O", 0.013, 0.0426, 0.821], ["O", 0.7817, 0.0752, 0.7772], ["O", 0.2344, 0.5617, 0.6218], ["O", 0.0649, 0.5506, 0.4718], ["Y", 0.5303, 0.9945, 0.8138], ["O", 0.1517, 0.1141, 0.5654], ["O", 0.8405, 0.0633, 0.5427], ["Y", 0.538, 0.3221, 0.6491], ["O", 0.4756, 0.4891, 0.6842], ["Y", 0.6756, 0.6074, 0.8101], ["Y", 0.5726, 0.4673, 0.9245], ["Y", 0.2061, 0.466, 0.8818], ["Y", 0.7882, 0.2522, 0.816], ["Y", 0.3444, 0.6722, 0.8224], ["O", 0.4973, 0.5467, 0.8012], ["O", 0.3545, 0.2793, 0.7309], ["Y", 0.8739, 0.3174, 0.695], ["O", 0.4964, 0.7479, 0.666], ["O", 0.2223, 0.2471, 0.8746], ["Y", 0.9834, 0.7402, 0.4807], ["O", 0.0279, 0.542, 0.8621], ["O", 0.7947, 0.8172, 0.4784], ["O", 0.775, 0.4398, 0.953], ["O", 0.7267, 0.0492, 0.9501], ["O", 0.927, 0.2907, 0.7597], ["Y", 0.7331, 0.8577, 0.9201], ["Y", 0.6859, 0.9276, 0.5242], ["Y", 0.3244, 0.6511, 0.6746], ["O", 0.0333, 0.9296, 0.4837], ["O", 0.9703, 0.761, 0.5463], ["Y", 0.7924, 0.2431, 0.9597]]}, "definitions": "The barrier for holes is the channel's valence edge less the insulator's, and that for electrons is the insulator's conduction edge less the channel's. By our own rule, the glass's valence edge passes over one filled level for every 20 anions, which in oxides usually puts it 0.2 to 0.7 eV under the highest, and with nitrogen can put it further. Its conduction edge passes over up to as many empty levels that are spread over fewer than ten atoms.", "run_times": ["r²SCAN and HSE06 on the channel's crystal in our DFT code (8 atoms): 49 s on 16 vCPUs (AMD EPYC).", "melt, quench and vibrations of the glass with PET-MAD, 6 runs (100 atoms): 794 to 1,457 s each on 4 vCPUs (AMD EPYC, Intel Xeon).", "r²SCAN relaxation of the glass in our DFT code, 6 runs (100 atoms): 71 to 793 s each on 16 vCPUs (AMD EPYC, Intel Xeon).", "levels of the glass in our DFT code, once with HSE06 and twice with dielectric-dependent PBE0, 6 runs (100 atoms): 268 to 374 s each on 16 vCPUs (AMD EPYC, Intel Xeon).", "melt and quench of the insulator on the channel with PET-MAD, 10 runs (220 atoms): 635 to 1,402 s each on 16 vCPUs (AMD EPYC, Intel Xeon).", "r²SCAN relaxation of the stack in our DFT code, 10 runs (220 atoms): 168 to 568 s each on 16 vCPUs (AMD EPYC, Intel Xeon)."]}